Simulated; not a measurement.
{"formula": "Sr3ZnNiO6", "space_group": "R-3c", "property": "effective masses", "method": {"name": "r²SCAN+U without spin–orbit coupling or phonons, as the bare bands' conductivity masses, averaged over each edge's carriers at 300 K", "program": "The DFT code and BoltzTraP2 26.3.1", "known_error": "We have no test on bands as narrow as its electrons', whose masses depend strongly on the functional and the U, and whose real carriers often hop as small polarons."}, "notes": ["A carrier's mass is the harmonic mean over directions.", "The distance to the next band is the least at one k-point, among the states within 0.1 eV of the edge.", "Coordinates of k are in the reciprocal axes of the conventional cell.", "The remaining notes are on the crystal's structure and ground state.", "In a compound of low-spin Fe, Co or Ni without moments, the gap in r²SCAN+U can be too wide as well as too narrow."], "caution": "Some of these results are doubtful; see the notes after them.", "values": {"electron_mass_mₑ": 8.9, "electron_masses_by_direction_mₑ": {"in the ab plane": 8.8, "along c": 9.0}, "electron_density_of_states_mass_mₑ": 22, "effective_density_of_conduction_states_at_300_K_per_cm3": 2.6e+21, "conduction_bottom_at": "Γ", "distance_to_the_next_conduction_band_eV": 0.0, "hole_mass_mₑ": 2.8, "hole_masses_by_direction_mₑ": {"in the ab plane": 6.2, "along c": 1.4}, "hole_density_of_states_mass_mₑ": 8.4, "effective_density_of_valence_states_at_300_K_per_cm3": 6.1e+20, "valence_top_at": "zone-boundary point k = (0.5, 0.5, 0)", "distance_to_the_next_valence_band_eV": 0.0}, "structure": {"cell": {"a": 9.498, "c": 10.833}, "sites": [["Sr", "18e", 0.3652, 0, 0.25], ["Zn", "6a", 0, 0, 0.25], ["Ni", "6b", 0, 0, 0], ["O", "36f", 0.0196, 0.1675, 0.3926]], "relaxed_in": "r²SCAN+U (U = 2.4 eV on Ni)", "starting_structure": "a guess, made by putting other elements into another crystal's structure, and relaxing or resizing it with learned potentials"}, "ground_state": {"method": "r²SCAN+U", "program": "dft", "energy_above_hull_meV_per_atom": 0, "magnetic_order": "none"}, "notes_on_the_results": {"notes": ["Two bands meet at the conduction bottom, to within 5 meV.", "The gap of these bands, 1.86 eV, is well under HSE06's with spin–orbit coupling, 3.15, but HSE06 can overstate the gaps of such compounds, so either may be the nearer."]}, "run_times": {"this_property": ["r²SCAN+U single point with band energies, 5 runs (22 atoms, 128 k-points): from 9 s (bands at 28 k-points) to 20 s (bands at 262 k-points) on 16 vCPUs (AMD EPYC), summing to 78 s.", "BoltzTraP2, band interpolation and Boltzmann transport (22 atoms, 10 bands, 430 irreducible k-points): 6 s on 4 vCPUs (AMD EPYC).", "Together these used 21 vCPU-minutes."]}}